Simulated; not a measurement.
{"material": "Ti₃AlC₂ on Si(110)", "family": "metallic compounds on silicon and germanium", "design": {"semiconductor": "Si", "face": "(110)", "contact": "Ti3AlC2"}, "name": "Ti₃AlC₂ on Si(110)", "semiconductor": "Si", "semiconductor_face": "(110)", "contact": "Ti3AlC2", "contact_structure": "MAX phase", "contact_space_group": "P6_3/mmc", "spin": "none, so any magnetic order is left out", "terminating_element": null, "segregated_element": null, "method": "Periodic cells of alternating semiconductor and contact, each with two interfaces and its own orientation of the contact, which takes the strain. The learned potential PET-MAD chose each cell's endings and arrangement. Our DFT code then relaxed all but the semiconductor's middle in r²SCAN (PAW, 480 eV). A barrier joins r²SCAN's Fermi level to the bulk's HSE06 band edges through the electrostatic potential in that middle, with spin–orbit coupling in the valence edge. It and the interface energy are means of the cell's two interfaces. The interface energy is against the bulk semiconductor and the strained contact, whose strain energy is the learned potential's, at the chemical potentials given, which are in the middle of any range that is left free, and against the pure element for any added atoms. That with no reservoir has each cell at the potentials that favour it least, of those that the two crystals allow. A relaxation has settled once its forces are under 0.12 eV/Å and the next step promises under 0.03 eV, or once they are under 0.35 eV/Å and two steps have gained under 0.03 eV.", "check_against_measurements": {"summary": "This method failed its comparison with measurements on such contacts. Against published barriers of 12 compound contacts on Si and Ge, half of them sputtered nitrides and most with one reading, it was 0.30 eV off (root mean square). The difference between two contacts was 0.36 eV off, which is worse than the 0.26 eV of predicting none, and had the right sign in only 7 of 18 pairs that differ by 0.2 eV or more. Three of the nitrides, including the worst miss, had an amorphous layer at the interface, which the calculation lacks, but it fails without them too. SiGe and interface energies are unchecked. So these values are this method's, and aren't known to be a real contact's.", "properties": {}}, "notes": ["every interface is clean and at 0 K; the search lets the outer 3 to 4 Å of each crystal mix, which for a reactive metal can take up most or all of the contact, as that may be only 11 Å thick", "the search is short and can miss the lowest arrangement, and the barriers have no image lowering or band bending", "the k-mesh is shifted to leave out the zone's centre, so states at a band's very edge aren't sampled; a negative barrier means that the Fermi level lies in the band, and its size is rough", "VASP supplied the band edges' small steps from the k-mesh to the true extrema, and the spin–orbit shift"], "caution": "Some of these results are doubtful; see the notes after them.", "electron_barrier_eV": 0.32, "hole_barrier_eV": 0.79, "hse06_band_gap_eV": 1.12, "interface_energy_J_per_m2": -0.93, "interface_energy_with_no_reservoir_J_per_m2": 1.2, "values_are": "means over the cells", "cells_without_a_result": 0, "barrier_standard_error_eV": 0.14, "barrier_standard_error_is": "from the 0.14 eV by which such a contact's cells usually scatter", "chemical_potentials_against_the_elements_eV": {"Si": 0.0, "Ti": -0.62, "Al": -1.86, "C": -0.93}, "cells": [{"contact_face": "(0001)", "contact_strains_percent": [2.3, 0.3], "area_angstrom2": 83.7, "formula": "C60Al20Si104Ti93", "electron_barrier_eV": 0.32, "hole_barrier_eV": 0.79, "interface_energy_J_per_m2": -0.93, "k_mesh": [6, 2, 1], "largest_force_eV_per_angstrom": 0.113, "relaxation_settled": true, "thickest_mixed_layer_angstrom": 0.6, "contact_atoms": 173, "contact_atoms_over_3.6_angstrom_from_the_semiconductors": 137, "structure_from_the_learned_potential": {"lattice_angstrom": [[0.0, 5.44, 0.0], [-15.386, 0.0, 0.0], [4.773, -2.703, 50.819]], "species": ["Ti", "Ti", "Ti", "Ti", "Ti", "Ti", "Ti", "Ti", "Ti", "Ti", "C", "C", "C", "C", "C", "C", "C", "C", "C", "C", "Ti", "Ti", "Ti", "Ti", "Ti", "Ti", "Ti", "Ti", "Ti", "Ti", "Si", "Si", "Si", "Si", "Si", "Si", "Si", "Si", "Ti", "Ti", "Si", "Si", "Si", "Si", "Si", "Si", "Si", "Si", "Si", "Si", "Si", "Si", "Si", "Si", "Si", "Si", "Si", "Si", "Si", "Si", "Si", "Si", "Si", "Si", "Si", "Si", "Si", "Si", "Si", "Si", "Si", "Si", "Si", "Si", "Si", "Si", "Si", "Si", "Si", "Si", "Si", "Si", "Si", "Si", "Si", "Si", "Si", "Si", "Si", "Si", "Si", "Si", "Si", "Si", "Si", "Si", "Si", "Si", "Si", "Si", "Si", "Si", "Si", "Si", "Si", "Si", "Si", "Si", "Si", "Si", "Si", "Si", "Si", "Si", "Si", "Si", "Si", "Si", "Si", "Si", "Si", "Si", "Si", "Si", "Si", "Si", "Si", "Si", "Ti", "Si", "Si", "Si", "Si", "Si", "Si", "Si", "Si", "Ti", "Ti", "Ti", "Ti", "Ti", "Ti", "Ti", "Ti", "Ti", "Ti", "C", "C", "C", "C", "C", "C", "C", "C", "C", "C", "Ti", "Ti", "Ti", "Ti", "Ti", "Ti", "Ti", "Ti", "Ti", "Ti", "C", "C", "C", "C", "C", "C", "C", "C", "C", "C", "Ti", "Ti", "Ti", "Ti", "Ti", "Ti", "Ti", "Ti", "Ti", "Ti", "Al", "Al", "Al", "Al", "Al", "Al", "Al", "Al", "Al", "Al", "Ti", "Ti", "Ti", "Ti", "Ti", "Ti", "Ti", "Ti", "Ti", "Ti", "C", "C", "C", "C", "C", "C", "C", "C", "C", "C", "Ti", "Ti", "Ti", "Ti", "Ti", "Ti", "Ti", "Ti", "Ti", "Ti", "C", "C", "C", "C", "C", "C", "C", "C", "C", "C", "Ti", "Ti", "Ti", "Ti", "Ti", "Ti", "Ti", "Ti", "Ti", "Ti", "Al", "Al", "Al", "Al", "Al", "Al", "Al", "Al", "Al", "Al", "Ti", "Ti", "Ti", "Ti", "Ti", "Ti", "Ti", "Ti", "Ti", "Ti", "C", "C", "C", "C", "C", "C", "C", "C", "C", "C"], "cartesian_positions_angstrom": [[-1.73, 4.794, -16.282], [-0.184, 2.051, -16.265], [-3.288, 2.049, -16.233], [-14.035, 4.789, -16.224], [-4.824, 4.801, -16.179], [-12.487, 2.067, -16.165], [-10.959, 4.786, -16.109], [-6.35, 2.053, -16.107], [-9.424, 2.059, -16.083], [-7.882, 4.789, -16.079], [-1.737, 2.947, -15.055], [-0.179, 0.232, -15.014], [-14.08, 2.974, -14.967], [-3.251, 0.274, -14.963], [-4.78, 2.946, -14.889], [-12.515, 0.259, -14.861], [-11.001, 2.966, -14.805], [-7.872, 2.957, -14.776], [-9.421, 0.268, -14.753], [-6.314, 0.277, -14.772], [-3.201, 3.907, -13.965], [-0.294, 3.839, -13.94], [-1.66, 1.137, -13.937], [-14.073, 1.191, -13.851], [-12.653, 3.897, -13.808], [-6.259, 3.892, -13.767], [-9.455, 3.886, -13.73], [-4.695, 1.162, -13.741], [-11.014, 1.16, -13.703], [-7.866, 1.172, -13.686], [-14.727, 4.982, -11.933], [-2.495, 2.433, -11.889], [-12.702, 2.243, -11.785], [-4.426, 4.299, -11.739], [-11.254, 4.229, -11.657], [-7.793, 4.142, -11.622], [-6.019, 2.475, -11.607], [-9.575, 2.461, -11.584], [-1.926, 5.074, -11.494], [-15.333, 2.252, -11.359], [-15.339, 0.012, -9.696], [-3.901, 5.433, -9.678], [-1.972, 1.496, -9.693], [-11.491, 5.398, -9.625], [-13.367, 1.405, -9.639], [-7.713, 5.375, -9.603], [-5.827, 1.341, -9.59], [-9.594, 1.332, -9.548], [-15.356, 4.1, -7.726], [-3.868, 4.093, -7.721], [-13.425, 2.743, -7.7], [-11.51, 4.083, -7.68], [-5.776, 2.716, -7.681], [-1.934, 2.757, -7.705], [-7.691, 4.063, -7.664], [-9.605, 2.716, -7.656], [-13.461, 1.368, -5.779], [-9.612, 1.351, -5.753], [-5.761, 1.357, -5.764], [-1.92, 1.366, -5.786], [-11.539, 0.006, -5.764], [-7.687, 0.002, -5.761], [-3.842, -0.0, -5.78], [0.003, 0.008, -5.782], [-11.539, 4.08, -3.846], [-7.693, 4.08, -3.846], [-3.846, 4.08, -3.846], [0.0, 4.08, -3.846], [-9.616, 2.72, -3.846], [-5.77, 2.72, -3.846], [-1.923, 2.72, -3.846], [-13.462, 2.72, -3.846], [-9.616, 1.36, -1.923], [-5.77, 1.36, -1.923], [-1.923, 1.36, -1.923], [-13.462, 1.36, -1.923], [-7.693, 0.0, -1.923], [-3.846, 0.0, -1.923], [0.0, 0.0, -1.923], [-11.539, 0.0, -1.923], [-7.693, 4.08, 0.0], [-3.846, 4.08, 0.0], [0.0, 4.08, 0.0], [-11.539, 4.08, 0.0], [-5.77, 2.72, 0.0], [-1.923, 2.72, 0.0], [-13.462, 2.72, 0.0], [-9.616, 2.72, 0.0], [-5.77, 1.36, 1.923], [-1.923, 1.36, 1.923], [-13.462, 1.36, 1.923], [-9.616, 1.36, 1.923], [-3.846, 0.0, 1.923], [0.0, 0.0, 1.923], [-11.539, 0.0, 1.923], [-7.693, 0.0, 1.923], [-3.846, 4.08, 3.846], [0.0, 4.08, 3.846], [-11.539, 4.08, 3.846], [-7.693, 4.08, 3.846], [-1.923, 2.72, 3.846], [-13.462, 2.72, 3.846], [-9.616, 2.72, 3.846], [-5.77, 2.72, 3.846], [-1.919, 1.37, 5.792], [-13.476, 1.371, 5.792], [-9.624, 1.355, 5.758], [-5.77, 1.354, 5.758], [-0.005, -0.005, 5.798], [-11.555, 0.008, 5.762], [-7.697, 0.01, 5.746], [-3.841, 0.005, 5.765], [-7.699, 4.08, 7.643], [-3.874, 4.064, 7.669], [-11.531, 4.074, 7.669], [-9.616, 2.731, 7.658], [-5.788, 2.721, 7.664], [-15.393, 4.056, 7.738], [-13.45, 2.712, 7.744], [-1.952, 2.708, 7.747], [-7.708, 0.044, 9.518], [-11.48, 5.425, 9.584], [-3.93, 5.405, 9.59], [-9.6, 1.411, 9.593], [-5.808, 1.401, 9.605], [-2.006, 1.313, 9.673], [-13.404, 1.335, 9.681], [-15.391, 5.349, 9.712], [-0.023, 1.676, 11.563], [-7.712, 4.367, 11.544], [-11.29, 4.285, 11.596], [-4.075, 4.256, 11.606], [-9.443, 2.66, 11.594], [-5.977, 2.67, 11.594], [-12.81, 2.334, 11.744], [-2.623, 2.26, 11.749], [-15.357, 4.345, 11.894], [-9.291, 0.249, 13.645], [-6.156, 0.25, 13.651], [-7.718, 2.971, 13.684], [-12.43, 0.287, 13.739], [-3.016, 0.292, 13.748], [-10.912, 2.962, 13.743], [-4.533, 2.96, 13.75], [-1.477, 3.009, 13.859], [-13.971, 2.996, 13.876], [-0.029, 0.293, 13.985], [-7.721, 1.141, 14.695], [-10.832, 1.142, 14.755], [-9.286, 3.897, 14.737], [-4.611, 1.142, 14.76], [-6.155, 3.897, 14.741], [-12.378, 3.917, 14.857], [-3.066, 3.917, 14.862], [-1.573, 1.199, 14.945], [-13.87, 1.19, 14.948], [-0.032, 3.907, 15.025], [-9.266, 2.072, 16.041], [-7.722, 4.801, 16.032], [-6.18, 2.072, 16.045], [-10.797, 4.808, 16.079], [-4.649, 4.808, 16.083], [-12.334, 2.082, 16.148], [-3.109, 2.085, 16.151], [-1.592, 4.813, 16.206], [-13.853, 4.811, 16.206], [-0.033, 2.094, 16.238], [-6.193, 0.266, 17.349], [-4.664, 2.988, 17.385], [-9.251, 0.266, 17.347], [-7.722, 2.982, 17.329], [-12.314, 0.273, 17.437], [-10.78, 2.988, 17.382], [-0.029, 0.275, 17.494], [-13.86, 2.992, 17.478], [-3.129, 0.274, 17.439], [-1.584, 2.993, 17.48], [-6.203, 3.897, 18.416], [-4.677, 1.181, 18.452], [-9.242, 3.896, 18.414], [-7.723, 1.178, 18.406], [-12.302, 3.898, 18.489], [-10.767, 1.18, 18.45], [-0.029, 3.906, 18.533], [-13.856, 1.181, 18.525], [-3.142, 3.9, 18.492], [-1.588, 1.182, 18.527], [-7.726, 4.812, 20.728], [-6.207, 2.094, 20.733], [-10.771, 4.812, 20.747], [-9.246, 2.093, 20.733], [-13.858, 4.809, 20.777], [-12.308, 2.092, 20.764], [-1.594, 4.809, 20.777], [-0.033, 2.092, 20.783], [-4.682, 4.813, 20.747], [-3.145, 2.093, 20.764], [-6.194, 3.898, 23.034], [-4.659, 1.179, 23.036], [-9.262, 3.897, 23.034], [-7.728, 1.177, 23.032], [-12.337, 3.898, 23.04], [-10.798, 1.178, 23.037], [-0.036, 3.9, 23.042], [-13.878, 1.179, 23.041], [-3.121, 3.899, 23.039], [-1.58, 1.18, 23.04], [-6.192, 0.268, 24.094], [-4.656, 2.989, 24.096], [-9.261, 0.267, 24.094], [-7.726, 2.987, 24.093], [-12.338, 0.268, 24.097], [-10.798, 2.987, 24.096], [-0.036, 0.27, 24.099], [-13.88, 2.989, 24.098], [-3.118, 0.27, 24.097], [-1.578, 2.99, 24.098], [-7.724, 4.802, 25.382], [-6.188, 2.083, 25.382], [-10.8, 4.802, 25.382], [-9.262, 2.082, 25.381], [-13.882, 4.803, 25.382], [-12.341, 2.082, 25.382], [-1.578, 4.804, 25.384], [-0.038, 2.084, 25.383], [-4.653, 4.804, 25.383], [-3.116, 2.084, 25.384], [-6.186, 3.897, 26.673], [-4.651, 1.178, 26.674], [-9.261, 3.895, 26.67], [-7.722, 1.176, 26.671], [-12.344, 3.895, 26.669], [-10.802, 1.175, 26.669], [-0.041, 3.897, 26.671], [-13.886, 1.176, 26.67], [-3.116, 3.898, 26.674], [-1.58, 1.178, 26.673], [-6.185, 0.266, 27.733], [-4.651, 2.986, 27.735], [-9.261, 0.265, 27.728], [-7.721, 2.985, 27.73], [-12.346, 0.265, 27.726], [-10.802, 2.984, 27.727], [-0.044, 0.266, 27.729], [-13.889, 2.986, 27.727], [-3.117, 0.267, 27.735], [-1.582, 2.987, 27.732], [-7.696, 4.795, 30.017], [-6.165, 2.074, 30.032], [-10.794, 4.8, 29.991], [-9.237, 2.075, 30.0], [-13.912, 4.8, 29.998], [-12.355, 2.076, 29.989], [-1.603, 4.796, 30.03], [-0.073, 2.074, 30.013], [-4.644, 4.795, 30.042], [-3.126, 2.074, 30.04], [-6.162, 0.266, 32.339], [-4.642, 2.982, 32.36], [-9.238, 0.266, 32.265], [-7.694, 2.984, 32.301], [-12.354, 0.266, 32.24], [-10.791, 2.984, 32.234], [-0.069, 0.268, 32.298], [-13.91, 2.983, 32.253], [-3.122, 0.265, 32.361], [-1.603, 2.983, 32.331], [-6.174, 3.894, 33.406], [-4.644, 1.175, 33.434], [-9.246, 3.893, 33.313], [-7.706, 1.174, 33.363], [-12.35, 3.89, 33.276], [-10.796, 1.173, 33.283], [-0.059, 3.891, 33.35], [-13.902, 1.176, 33.309], [-3.119, 3.893, 33.43], [-1.59, 1.174, 33.404]]}, "structure_relaxed_in_r2scan": {"lattice_angstrom": [[0.0, 5.44, 0.0], [-15.386, 0.0, 0.0], [4.833, -2.649, 50.803]], "species": ["Ti", "Ti", "Ti", "Ti", "Ti", "Ti", "Ti", "Ti", "Ti", "Ti", "C", "C", "C", "C", "C", "C", "C", "C", "C", "C", "Ti", "Ti", "Ti", "Ti", "Ti", "Ti", "Ti", "Ti", "Ti", "Ti", "Si", "Si", "Si", "Si", "Si", "Si", "Si", "Si", "Ti", "Ti", "Si", "Si", "Si", "Si", "Si", "Si", "Si", "Si", "Si", "Si", "Si", "Si", "Si", "Si", "Si", "Si", "Si", "Si", "Si", "Si", "Si", "Si", "Si", "Si", "Si", "Si", "Si", "Si", "Si", "Si", "Si", "Si", "Si", "Si", "Si", "Si", "Si", "Si", "Si", "Si", "Si", "Si", "Si", "Si", "Si", "Si", "Si", "Si", "Si", "Si", "Si", "Si", "Si", "Si", "Si", "Si", "Si", "Si", "Si", "Si", "Si", "Si", "Si", "Si", "Si", "Si", "Si", "Si", "Si", "Si", "Si", "Si", "Si", "Si", "Si", "Si", "Si", "Si", "Si", "Si", "Si", "Si", "Si", "Si", "Si", "Si", "Si", "Si", "Ti", "Si", "Si", "Si", "Si", "Si", "Si", "Si", "Si", "Ti", "Ti", "Ti", "Ti", "Ti", "Ti", "Ti", "Ti", "Ti", "Ti", "C", "C", "C", "C", "C", "C", "C", "C", "C", "C", "Ti", "Ti", "Ti", "Ti", "Ti", "Ti", "Ti", "Ti", "Ti", "Ti", "C", "C", "C", "C", "C", "C", "C", "C", "C", "C", "Ti", "Ti", "Ti", "Ti", "Ti", "Ti", "Ti", "Ti", "Ti", "Ti", "Al", "Al", "Al", "Al", "Al", "Al", "Al", "Al", "Al", "Al", "Ti", "Ti", "Ti", "Ti", "Ti", "Ti", "Ti", "Ti", "Ti", "Ti", "C", "C", "C", "C", "C", "C", "C", "C", "C", "C", "Ti", "Ti", "Ti", "Ti", "Ti", "Ti", "Ti", "Ti", "Ti", "Ti", "C", "C", "C", "C", "C", "C", "C", "C", "C", "C", "Ti", "Ti", "Ti", "Ti", "Ti", "Ti", "Ti", "Ti", "Ti", "Ti", "Al", "Al", "Al", "Al", "Al", "Al", "Al", "Al", "Al", "Al", "Ti", "Ti", "Ti", "Ti", "Ti", "Ti", "Ti", "Ti", "Ti", "Ti", "C", "C", "C", "C", "C", "C", "C", "C", "C", "C"], "cartesian_positions_angstrom": [[-1.779, 4.728, -16.253], [-0.239, 1.993, -16.225], [-3.335, 2.006, -16.22], [-14.101, 4.722, -16.187], [-4.866, 4.741, -16.171], [-12.554, 2.003, -16.13], [-11.021, 4.725, -16.09], [-6.396, 2.012, -16.091], [-9.478, 2.015, -16.062], [-7.936, 4.736, -16.074], [-1.784, 2.895, -15.02], [-0.248, 0.166, -14.972], [-14.135, 2.897, -14.921], [-3.31, 0.207, -14.956], [-4.832, 2.908, -14.883], [-12.576, 0.197, -14.84], [-11.049, 2.91, -14.801], [-7.922, 2.907, -14.764], [-9.465, 0.213, -14.758], [-6.374, 0.227, -14.789], [-3.252, 3.85, -13.935], [-0.338, 3.781, -13.878], [-1.756, 1.083, -13.928], [-14.144, 1.089, -13.8], [-12.683, 3.825, -13.794], [-6.309, 3.86, -13.763], [-9.497, 3.851, -13.713], [-4.771, 1.101, -13.754], [-11.056, 1.097, -13.709], [-7.921, 1.107, -13.681], [-14.627, 4.757, -11.852], [-2.487, 2.448, -11.915], [-12.664, 2.153, -11.794], [-4.454, 4.404, -11.759], [-11.305, 4.242, -11.67], [-7.845, 4.081, -11.637], [-5.982, 2.482, -11.611], [-9.711, 2.383, -11.612], [-1.834, 5.047, -11.472], [-15.355, 2.061, -11.336], [-15.257, -0.097, -9.711], [-3.904, 5.45, -9.664], [-2.025, 1.602, -9.757], [-11.476, 5.37, -9.61], [-13.339, 1.379, -9.623], [-7.713, 5.342, -9.628], [-5.838, 1.339, -9.588], [-9.582, 1.311, -9.548], [-15.356, 4.093, -7.708], [-3.859, 4.1, -7.713], [-13.431, 2.728, -7.697], [-11.507, 4.058, -7.668], [-5.772, 2.716, -7.682], [-1.934, 2.756, -7.716], [-7.688, 4.062, -7.665], [-9.592, 2.698, -7.656], [-13.458, 1.358, -5.774], [-9.607, 1.344, -5.747], [-5.76, 1.361, -5.762], [-1.921, 1.37, -5.789], [-11.532, -0.001, -5.766], [-7.681, 0.001, -5.762], [-3.843, 0.006, -5.778], [0.001, 0.008, -5.775], [-11.539, 4.08, -3.846], [-7.693, 4.08, -3.846], [-3.846, 4.08, -3.846], [0.0, 4.08, -3.846], [-9.616, 2.72, -3.846], [-5.77, 2.72, -3.846], [-1.923, 2.72, -3.846], [-13.462, 2.72, -3.846], [-9.616, 1.36, -1.923], [-5.77, 1.36, -1.923], [-1.923, 1.36, -1.923], [-13.462, 1.36, -1.923], [-7.693, 0.0, -1.923], [-3.846, 0.0, -1.923], [0.0, 0.0, -1.923], [-11.539, 0.0, -1.923], [-7.693, 4.08, 0.0], [-3.846, 4.08, 0.0], [0.0, 4.08, 0.0], [-11.539, 4.08, 0.0], [-5.77, 2.72, 0.0], [-1.923, 2.72, 0.0], [-13.462, 2.72, 0.0], [-9.616, 2.72, 0.0], [-5.77, 1.36, 1.923], [-1.923, 1.36, 1.923], [-13.462, 1.36, 1.923], [-9.616, 1.36, 1.923], [-3.846, 0.0, 1.923], [0.0, 0.0, 1.923], [-11.539, 0.0, 1.923], [-7.693, 0.0, 1.923], [-3.846, 4.08, 3.846], [0.0, 4.08, 3.846], [-11.539, 4.08, 3.846], [-7.693, 4.08, 3.846], [-1.923, 2.72, 3.846], [-13.462, 2.72, 3.846], [-9.616, 2.72, 3.846], [-5.77, 2.72, 3.846], [-1.922, 1.371, 5.789], [-13.47, 1.371, 5.788], [-9.616, 1.353, 5.758], [-5.776, 1.352, 5.758], [-0.003, 0.0, 5.794], [-11.547, 0.01, 5.762], [-7.696, 0.0, 5.75], [-3.845, 0.008, 5.764], [-7.698, 4.078, 7.657], [-3.882, 4.068, 7.665], [-11.516, 4.073, 7.665], [-9.611, 2.718, 7.667], [-5.787, 2.714, 7.669], [-15.391, 4.064, 7.73], [-13.442, 2.723, 7.732], [-1.953, 2.719, 7.736], [-7.703, 0.045, 9.533], [-11.484, 5.41, 9.59], [-3.919, 5.401, 9.592], [-9.604, 1.412, 9.617], [-5.8, 1.406, 9.62], [-2.009, 1.332, 9.653], [-13.393, 1.344, 9.652], [-15.389, 5.331, 9.727], [-0.017, 1.673, 11.567], [-7.708, 4.376, 11.568], [-11.369, 4.265, 11.623], [-4.027, 4.252, 11.627], [-9.454, 2.678, 11.612], [-5.962, 2.678, 11.612], [-12.791, 2.214, 11.772], [-2.632, 2.181, 11.774], [-15.383, 4.293, 11.874], [-9.28, 0.251, 13.671], [-6.156, 0.253, 13.673], [-7.715, 2.946, 13.695], [-12.4, 0.289, 13.772], [-3.037, 0.29, 13.777], [-10.901, 2.948, 13.76], [-4.532, 2.949, 13.764], [-1.473, 2.992, 13.859], [-13.962, 2.987, 13.866], [-0.025, 0.284, 13.964], [-7.717, 1.136, 14.724], [-10.82, 1.143, 14.788], [-9.28, 3.891, 14.749], [-4.616, 1.144, 14.791], [-6.153, 3.892, 14.751], [-12.373, 3.904, 14.866], [-3.062, 3.904, 14.87], [-1.562, 1.193, 14.945], [-13.874, 1.19, 14.946], [-0.025, 3.9, 15.007], [-9.261, 2.066, 16.058], [-7.718, 4.783, 16.035], [-6.174, 2.066, 16.06], [-10.798, 4.793, 16.083], [-4.638, 4.794, 16.085], [-12.335, 2.078, 16.152], [-3.099, 2.08, 16.153], [-1.575, 4.803, 16.204], [-13.86, 4.802, 16.204], [-0.026, 2.084, 16.237], [-6.19, 0.255, 17.352], [-4.658, 2.977, 17.392], [-9.247, 0.255, 17.351], [-7.718, 2.972, 17.339], [-12.313, 0.261, 17.439], [-10.778, 2.977, 17.39], [-0.025, 0.266, 17.506], [-13.857, 2.984, 17.484], [-3.123, 0.262, 17.44], [-1.579, 2.985, 17.484], [-6.199, 3.89, 18.424], [-4.673, 1.168, 18.457], [-9.238, 3.89, 18.423], [-7.718, 1.165, 18.412], [-12.297, 3.89, 18.495], [-10.764, 1.167, 18.456], [-0.025, 3.89, 18.547], [-13.85, 1.173, 18.534], [-3.14, 3.89, 18.497], [-1.587, 1.173, 18.535], [-7.72, 4.825, 20.732], [-6.201, 2.1, 20.736], [-10.766, 4.822, 20.75], [-9.238, 2.1, 20.735], [-13.849, 4.808, 20.779], [-12.299, 2.094, 20.767], [-1.591, 4.809, 20.779], [-0.027, 2.088, 20.786], [-4.674, 4.822, 20.75], [-3.141, 2.094, 20.767], [-6.185, 3.892, 23.036], [-4.649, 1.173, 23.039], [-9.257, 3.891, 23.036], [-7.721, 1.172, 23.035], [-12.332, 3.893, 23.041], [-10.793, 1.172, 23.038], [-0.029, 3.894, 23.041], [-13.872, 1.174, 23.041], [-3.111, 3.894, 23.041], [-1.571, 1.174, 23.042], [-6.185, 0.262, 24.097], [-4.648, 2.982, 24.099], [-9.257, 0.261, 24.097], [-7.72, 2.981, 24.096], [-12.334, 0.263, 24.1], [-10.794, 2.982, 24.098], [-0.03, 0.264, 24.1], [-13.875, 2.984, 24.1], [-3.11, 0.264, 24.1], [-1.57, 2.984, 24.1], [-7.72, 4.797, 25.386], [-6.183, 2.078, 25.388], [-10.796, 4.798, 25.387], [-9.257, 2.078, 25.386], [-13.877, 4.798, 25.388], [-12.336, 2.078, 25.388], [-1.571, 4.799, 25.389], [-0.031, 2.079, 25.388], [-4.646, 4.798, 25.389], [-3.11, 2.079, 25.39], [-6.181, 3.894, 26.678], [-4.645, 1.175, 26.679], [-9.256, 3.892, 26.676], [-7.718, 1.173, 26.676], [-12.337, 3.892, 26.675], [-10.796, 1.172, 26.676], [-0.033, 3.894, 26.677], [-13.878, 1.174, 26.676], [-3.11, 3.895, 26.679], [-1.572, 1.175, 26.678], [-6.181, 0.264, 27.739], [-4.645, 2.984, 27.741], [-9.256, 0.263, 27.735], [-7.717, 2.983, 27.736], [-12.338, 0.263, 27.734], [-10.796, 2.982, 27.734], [-0.034, 0.265, 27.736], [-13.88, 2.983, 27.734], [-3.109, 0.266, 27.74], [-1.573, 2.985, 27.738], [-7.689, 4.775, 30.023], [-6.161, 2.054, 30.036], [-10.783, 4.786, 29.997], [-9.228, 2.064, 30.006], [-13.904, 4.786, 30.0], [-12.344, 2.069, 29.992], [-1.598, 4.775, 30.03], [-0.065, 2.064, 30.013], [-4.64, 4.77, 30.045], [-3.121, 2.053, 30.043], [-6.159, 0.262, 32.344], [-4.641, 2.986, 32.362], [-9.229, 0.262, 32.272], [-7.691, 2.982, 32.311], [-12.344, 0.264, 32.237], [-10.784, 2.983, 32.24], [-0.067, 0.267, 32.291], [-13.902, 2.986, 32.25], [-3.118, 0.263, 32.359], [-1.599, 2.99, 32.328], [-6.172, 3.894, 33.416], [-4.641, 1.18, 33.437], [-9.243, 3.886, 33.328], [-7.706, 1.173, 33.372], [-12.343, 3.892, 33.277], [-10.788, 1.168, 33.293], [-0.052, 3.897, 33.351], [-13.892, 1.177, 33.303], [-3.115, 3.899, 33.43], [-1.584, 1.181, 33.399]]}}], "notes_on_the_results": {"notes": ["a negative interface energy may mean that the two crystals gain by reacting, or may come from where a free chemical potential was put in its range. The barrier is that of the arrangements found, and another search could give a different one", "the search could add or remove atoms at the chemical potentials given, as if from a reservoir, and the interface energy includes what that gained; had the two crystals been their only source, with pure elements left over, the same cells would give 1.20 J/m², or less if those elements reacted in turn"]}, "run_times": ["structure search with the learned potential PET-MAD, 3 runs (223 to 290 atoms): 691 to 1,285 s each on 16 vCPUs (AMD EPYC, Intel Xeon).", "r²SCAN relaxation in our DFT code (277 atoms): 572 s on 60 vCPUs (AMD EPYC).", "r²SCAN single point in our DFT code (277 atoms): 561 s on 60 vCPUs (AMD EPYC)."]}